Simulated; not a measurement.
{"material": "A free film of polar orthorhombic (Pca2₁) ZrO2 with (001) faces, 6 layers of cations thick, in a 1×2 cell, at its crystal's own lattice, with 2 × (OH⁻ added on the polarisation's positive face and H⁺ added on its negative one) in the cell, doped with 1 × (1 Nb for Zr and 1 N for O) in the cell", "series": ["A free film of polar orthorhombic (Pca2₁) ZrO2 with (001) faces, 6 layers of cations thick, in a 1×2 cell, at its crystal's own lattice, with 2 × (OH⁻ added on the polarisation's positive face and H⁺ added on its negative one) in the cell, doped with 1 × (a dopant's neutral group) in the cell. What changes is the dopant.", "A free film of a compound in the phase polar orthorhombic (Pca2₁) with (001) faces, 6 layers of cations thick, in a 1×2 cell, at its crystal's own lattice, with 2 × (OH⁻ added on the polarisation's positive face and H⁺ added on its negative one) in the cell, doped with 1 × (1 Nb for the host's cation and 1 N for O) in the cell. What changes is the compound.", "A free film of ZrO2, 6 layers of cations thick, with 4 in each, at its crystal's own lattice, doped with 1 × (1 Nb for Zr and 1 N for O) in the cell. What changes is the phase and its face."], "method": "Plane-wave PAW DFT in VASP 6.6.1, with static nuclei and a 600 eV cutoff, on a neutral periodic film of Zr23NbO49H4N with 14 Å of vacuum and a dipole correction. It was cut from the crystal's r²SCAN+rVV10 structure (indexed on a cell of 5.273, 5.062 and 5.085 Å at 90.0°, 90.0° and 90.0°), with a face of 5.062 × 10.546 Å at 90.0°. Energies are on a 2×1 k-mesh that is shifted off Γ. Levels are on a 2×1 one with Γ, which can miss a band's edge, and so are HSE06's energies, as differences from r²SCAN+rVV10's. One-shot HSE06 is HSE06's energy and levels on r²SCAN+rVV10's orbitals, without self-consistency. There is no vibrational energy, substrate or electrode. The cell has 24 cation sites, 4 in each layer, so the dopants aren't dilute. At each depth the learned potential PET-MAD, with an electrostatic term of ours, searched their sites and surroundings, from the undoped film's r²SCAN+rVV10 structure. The dopants stay in the named layers of cations, or for an anion beside them, and anything that only balances their charge may lie about a layer further. The middle is only 2 layers under a face's, so it isn't the bulk. It is both central layers, which dopants may share, so the sign of the vacuum's step there can depend on which the search took. The faces' water and hydroxyls start as in the undoped film. Their protons may move, and their O may be replaced or taken, but they weren't otherwise searched again. A vacancy is the undoped film's site that ends empty, so one at an adsorbed water's or hydroxyl's place means that this has filled the vacancy in the lattice. r²SCAN+rVV10 relaxed the lowest few, with every atom free and steps from PET-MAD, and the other functionals' values are single points on the lowest that keeps the phase, or failing that the lowest. For the solution energy the undoped film takes up 1 cation of monoclinic NbON and gives off 1 cation of monoclinic ZrO2. By our own mark, a doped film keeps its phase if the bonds of the half of its cations that lie furthest from the dopants are, as vectors, within 0.16 Å of the undoped film's on average.", "known_errors": ["r²SCAN+rVV10's segregation energies, against 4 estimated from annealed surfaces (Y in ZrO2 and Al2O3, Ca in MgO and Mg in Al2O3): 143% off on average (our mark is 50%), and 3 are too large in size; 4 of 4 have the right sign. This missed our marks. Their trends across dopants, and the solution energies, are unchecked.", "The crystals' ionisation energies in HSE06, one-shot or self-consistent, against 9 from photoemission on oxides and GaN: 7% off on average (our mark is 10%), and 3 are too large in size; the changes between them are 71% off (mark 50%), and 24 of 27 go the right way. This missed our marks.", "A search with twice the effort, from another seed, found a lower form, by over 0.05 eV a cell, in 3 of 35 of the dopants' depths that keep their phase. The largest gain was 1.05 eV a cell, or 70% of their mean solution energy.", "With hydrogen on the faces, the levels depend on which of several nearly tied arrangements is lowest. In 33 of our first 94 watered films with several forms, those within 0.1 eV of each other differed by over 0.5 eV in the vacuum's step, and by up to 1.9 eV, or 30% of an ionisation energy.", "In PBEsol, Quantum ESPRESSO's energies for each area differ from VASP's by 1.1% on average, in 82 of our bare films.", "On average over the 319 of our bare ZrO2 films that had both, one-shot HSE06 differs from self-consistent HSE06 by 0.2% in the energy for each area, +0.05 eV (+0.6%) in the ionisation energy and +0.12 eV (+2.4%) in the gap.", "A dopant's own empty level may be further off. One-shot gaps are wider than self-consistent ones by 10% in TiO2, 32% in CeO2, and within 5% of them in our other compounds that had both.", "A doped film often has several nearly tied forms, and which is lowest can change the vacuum's step by 1 eV, or as much as its whole size."], "doubts": ["Some of these results are doubtful; see the notes after them."], "thickness_at_the_crystal's_density_nm": 1.53, "the_polarisation's_positive_face": "bottom", "segregation_energy_eV_per_Nb": {"about": "The film's energy with the dopants there, over that with them in its middle.", "in the top layer": {"r²SCAN+rVV10": -1.234, "r²SCAN": -1.264, "PBEsol": -1.121, "LDA": -1.086, "one-shot HSE06": -1.213, "methods_agree_on_the_sign": "yes"}, "in the bottom layer": {"r²SCAN+rVV10": -1.413, "r²SCAN": -1.43, "PBEsol": -1.259, "LDA": -1.234, "one-shot HSE06": -1.399, "methods_agree_on_the_sign": "yes"}}, "about_the_edges": "Against the vacuum beside each face. The film's own edges are its last filled and first empty levels, wherever in the film they lie.", "the_undoped_film's_own_edges_eV": {"r²SCAN+rVV10": {"top": {"ionisation_energy": 5.89, "electron_affinity": 1.75}, "bottom": {"ionisation_energy": 6.8, "electron_affinity": 2.66}, "gap": 4.14}, "one-shot HSE06": {"top": {"ionisation_energy": 6.64, "electron_affinity": 1.3}, "bottom": {"ionisation_energy": 7.55, "electron_affinity": 2.22}, "gap": 5.34}}, "about_the_sites": "Coordinations are Hoppe's effective ones, with their weighted bond lengths, and charges are Bader's.", "with_the_dopants": {"in the top layer": {"search": "PET-MAD relaxed 945 starts, of which 0 left the phase, and r²SCAN+rVV10 relaxed 3. Of PET-MAD's starts, 3 came from the forms that like dopants or hosts take. The others ended +0.18 and +0.34 eV from this one.", "r²SCAN+rVV10_change_in_the_bonds_far_from_them_A": 0.0, "that_change_in_each_layer_from_the_top_A": [0.12, 0.05, 0.01, 0.01, 0.0, 0.0], "solution_energy_eV_per_Nb": {"r²SCAN+rVV10": -0.714, "r²SCAN": -0.774, "PBEsol": -0.587, "LDA": -0.494, "one-shot HSE06": -0.687, "methods_agree_on_the_sign": "yes"}, "change_from_the_undoped_film_in_the_top's_vacuum_over_the_bottom's_eV": {"r²SCAN+rVV10": 1.07, "r²SCAN": 1.07, "PBEsol": 1.05, "LDA": 1.07}, "the_film's_own_edges_eV": {"r²SCAN+rVV10": {"top": {"ionisation_energy": 6.98, "electron_affinity": 3.0}, "bottom": {"ionisation_energy": 6.82, "electron_affinity": 2.85}, "gap": 3.98}, "one-shot HSE06": {"top": {"ionisation_energy": 7.73, "electron_affinity": 2.53}, "bottom": {"ionisation_energy": 7.57, "electron_affinity": 2.37}, "gap": 5.2}}, "r²SCAN+rVV10_sites": [{"what": "Nb", "depth_under_the_top_layer_A": -0.15, "coordination": 3.9, "bond_A": 1.883, "bader_charge_e": 2.7}, {"what": "N", "depth_under_the_top_layer_A": -1.37, "distances_to_those_before_A": [3.89], "as": "1 NH2 on 2 cations at 2.33 Å, -0.64 e"}]}, "in the middle": {"search": "PET-MAD relaxed 574 starts, of which 2 left the phase, and r²SCAN+rVV10 relaxed 3. Of PET-MAD's starts, 2 came from the forms that like dopants or hosts take. The others ended +0.01 and +0.12 eV from this one.", "r²SCAN+rVV10_change_in_the_bonds_far_from_them_A": 0.02, "that_change_in_each_layer_from_the_top_A": [0.03, 0.05, 0.08, 0.04, 0.01, 0.01], "solution_energy_eV_per_Nb": {"r²SCAN+rVV10": 0.519, "r²SCAN": 0.489, "PBEsol": 0.534, "LDA": 0.592, "one-shot HSE06": 0.526, "methods_agree_on_the_sign": "yes"}, "change_from_the_undoped_film_in_the_top's_vacuum_over_the_bottom's_eV": {"r²SCAN+rVV10": 0.02, "r²SCAN": 0.02, "PBEsol": 0.01, "LDA": 0.01}, "the_film's_own_edges_eV": {"r²SCAN+rVV10": {"top": {"ionisation_energy": 5.54, "electron_affinity": 2.06}, "bottom": {"ionisation_energy": 6.44, "electron_affinity": 2.96}, "gap": 3.48}, "one-shot HSE06": {"top": {"ionisation_energy": 6.15, "electron_affinity": 1.58}, "bottom": {"ionisation_energy": 7.05, "electron_affinity": 2.48}, "gap": 4.57}}, "r²SCAN+rVV10_sites": [{"what": "Nb", "depth_under_the_top_layer_A": 5.08, "coordination": 5.5, "bond_A": 2.022, "bader_charge_e": 2.75}, {"what": "N", "depth_under_the_top_layer_A": 3.88, "distances_to_those_before_A": [1.94], "as": "1 N on 4 cations at 2.17 Å, -1.56 e"}]}, "in the bottom layer": {"search": "PET-MAD relaxed 1058 starts, of which 0 left the phase, and r²SCAN+rVV10 relaxed 6. Of PET-MAD's starts, 2 came from the forms that like dopants or hosts take. The others ended +0.29, +0.32, +0.56, +0.67 and +0.71 eV from this one.", "r²SCAN+rVV10_change_in_the_bonds_far_from_them_A": 0.01, "that_change_in_each_layer_from_the_top_A": [0.0, 0.0, 0.01, 0.03, 0.05, 0.16], "solution_energy_eV_per_Nb": {"r²SCAN+rVV10": -0.893, "r²SCAN": -0.941, "PBEsol": -0.725, "LDA": -0.642, "one-shot HSE06": -0.873, "methods_agree_on_the_sign": "yes"}, "change_from_the_undoped_film_in_the_top's_vacuum_over_the_bottom's_eV": {"r²SCAN+rVV10": 0.36, "r²SCAN": 0.35, "PBEsol": 0.35, "LDA": 0.37}, "the_film's_own_edges_eV": {"r²SCAN+rVV10": {"top": {"ionisation_energy": 5.92, "electron_affinity": 2.04}, "bottom": {"ionisation_energy": 6.48, "electron_affinity": 2.59}, "gap": 3.88}, "one-shot HSE06": {"top": {"ionisation_energy": 6.67, "electron_affinity": 1.56}, "bottom": {"ionisation_energy": 7.23, "electron_affinity": 2.12}, "gap": 5.1}}, "r²SCAN+rVV10_sites": [{"what": "Nb", "depth_under_the_top_layer_A": 12.58, "coordination": 4.9, "bond_A": 1.941, "bader_charge_e": 2.78}, {"what": "N", "depth_under_the_top_layer_A": 14.15, "distances_to_those_before_A": [4.56], "as": "1 NH2 on 2 cations at 2.28 Å, -0.61 e"}]}}, "r²SCAN+rVV10_structure_with_the_dopants_in_the_bottom_layer": {"cell_A": [[5.062, 0.0, 0.0], [0.0, 10.546, 0.0], [0.0, 0.0, 31.2]], "fractional_positions": {"H": "0.4337 0.6387 0.7751; 0.4710 0.1201 0.7747; 0.6603 0.4396 0.2426; 0.4167 0.3488 0.2249", "O": "0.4508 0.6597 0.7452; 0.9747 0.8993 0.7450; 0.4571 0.1071 0.7443; 0.5018 0.3821 0.7425; 0.9167 0.6706 0.6868; 0.0447 0.4191 0.6867; 0.9466 0.1646 0.6865; 0.4906 0.8688 0.6741; 0.9866 0.9051 0.6638; 0.4537 0.6099 0.6631; 0.4667 0.1163 0.6627; 0.5337 0.3640 0.6613; 0.9274 0.5707 0.6033; 0.0795 0.3155 0.6022; 0.9457 0.0711 0.5982; 0.0747 0.8105 0.5954; 0.5541 0.8849 0.5859; 0.5486 0.3828 0.5821; 0.4713 0.6352 0.5821; 0.4730 0.1338 0.5815; 0.0896 0.4393 0.5232; 0.9312 0.1868 0.5202; 0.0898 0.9365 0.5196; 0.9451 0.6818 0.5177; 0.5514 0.3681 0.5010; 0.4674 0.1172 0.5008; 0.5583 0.8675 0.5007; 0.4769 0.6179 0.4999; 0.0901 0.3141 0.4446; 0.9240 0.0592 0.4422; 0.1035 0.8080 0.4402; 0.9245 0.5606 0.4390; 0.4566 0.1297 0.4205; 0.5386 0.3842 0.4198; 0.4676 0.6322 0.4172; 0.5651 0.8802 0.4168; 0.8898 0.2045 0.3718; 0.1006 0.9400 0.3661; 0.0796 0.4456 0.3628; 0.9331 0.6919 0.3618; 0.4279 0.1271 0.3411; 0.5289 0.3700 0.3374; 0.5497 0.8818 0.3318; 0.4699 0.6251 0.3315; 0.9030 0.0652 0.3030; 0.0279 0.3119 0.2874; 0.1184 0.8334 0.2829; 0.9301 0.5806 0.2772; 0.4306 0.0885 0.2620", "Zr": "0.1916 0.7825 0.7095; 0.7516 0.0072 0.7045; 0.6873 0.5035 0.7034; 0.2963 0.2655 0.7029; 0.7484 0.7409 0.6272; 0.7409 0.2312 0.6214; 0.2684 0.9816 0.6213; 0.2681 0.4875 0.6210; 0.7385 0.5177 0.5419; 0.2763 0.2652 0.5407; 0.7454 0.0159 0.5403; 0.2791 0.7649 0.5401; 0.2686 0.4875 0.4616; 0.7376 0.2318 0.4596; 0.2760 0.9823 0.4593; 0.7526 0.7337 0.4591; 0.2568 0.2685 0.3827; 0.7173 0.5125 0.3786; 0.7441 0.0256 0.3778; 0.3003 0.7713 0.3777; 0.8004 0.7375 0.3047; 0.2204 0.4688 0.2992; 0.6772 0.2296 0.2963", "Nb": "0.2416 0.9973 0.3018", "N": "0.5070 0.3827 0.2516"}}, "notes_on_the_results": {"doubts": ["With the host's own atoms put back, the film with the dopants in the bottom layer relaxes in PET-MAD to 0.55 eV over the undoped film, so its values probably include a lasting rearrangement of the host or its protons."]}, "run_times": ["a crystal's r²SCAN+rVV10 relaxation in VASP, with steps from PET-MAD, 2 runs (12 atoms): 274 to 1,361 s each on 16 vCPUs (AMD EPYC).", "a search of the faces with the learned potential PET-MAD, 4 runs (36 to 78 atoms): 276 to 700 s each on 16 vCPUs (AMD EPYC, Intel Xeon).", "a film's r²SCAN+rVV10 relaxation in VASP, with steps from PET-MAD, 15 runs (78 atoms): 842 to 2,115 s each on 16 vCPUs (AMD EPYC, Intel Xeon).", "a search of the dopants' sites with the learned potential PET-MAD, 16 runs (78 atoms): 173 to 559 s each on 32 vCPUs (AMD EPYC, Intel Xeon).", "a search of the dopants' sites with the learned potential PET-MAD, 5 runs (78 atoms): 33 to 187 s each on 8 vCPUs (AMD EPYC, Intel Xeon).", "a film's single points in VASP, in r²SCAN+rVV10, r²SCAN, PBEsol and the LDA, with Bader's charges by critic2, 4 runs (78 atoms): 1,980 to 3,666 s each on 16 vCPUs (AMD EPYC, Intel Xeon).", "a film's one-shot HSE06 single point in VASP, after one in r²SCAN+rVV10, 4 runs (78 atoms): 692 to 845 s each on 32 vCPUs (AMD EPYC, Intel Xeon).", "a crystal's single points in VASP, in r²SCAN+rVV10, r²SCAN, PBEsol and the LDA, with Bader's charges by critic2, 2 runs (12 to 24 atoms): 319 to 511 s each on 8 vCPUs (AMD EPYC).", "a crystal's one-shot HSE06 single point in VASP, after one in r²SCAN+rVV10 (24 atoms): 177 s on 16 vCPUs (AMD EPYC).", "a crystal's r²SCAN+rVV10 relaxation in VASP, with steps from PET-MAD (12 atoms): 574 s on 8 vCPUs (AMD EPYC).", "a crystal's one-shot HSE06 single point in VASP, after one in r²SCAN+rVV10, 2 runs (12 atoms): 162 to 197 s each on 8 vCPUs (AMD EPYC).", "a crystal's single points in VASP, in r²SCAN+rVV10, r²SCAN, PBEsol and the LDA, with Bader's charges by critic2 (12 atoms): 179 s on 16 vCPUs (AMD EPYC)."]}